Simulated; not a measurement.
{"formula": "LiCaBrCl2", "space_group": "P2_1/m", "property": "electric field gradients and quadrupole couplings", "method": {"name": "r²SCAN+rVV10", "program": "dft", "known_error": "In our tests on 74 crystals, 83 quadrupole couplings of various elements lay typically 10% from the measured ones, and within 25% four times in five, though small ones can be far off."}, "notes": ["The gradients are for atoms at rest. Vzz is the tensor's principal value of largest size. A coupling is the size of eQVzz/h, for the isotope's tabulated quadrupole moment Q (Stone, IAEA, INDC(NDS)-0833, 2021). A site's number counts its element's sites in the structure's order.", "The remaining notes are on the crystal's structure and ground state.", "The gap of a halide in r²SCAN+rVV10 is typically 25 to 35% too narrow, by our tests."], "caution": "Some of these results are doubtful; see the notes after them.", "structure": {"cell": {"a": 7.512, "b": 4.319, "c": 8.057, "beta": 95.41}, "sites": [["Li", "2e", 0.1433, 0.25, 0.4518], ["Ca", "2e", 0.7349, 0.25, 0.08], ["Br", "2e", 0.1402, 0.25, 0.1396], ["Cl", "2e", 0.4562, 0.25, 0.8248], ["Cl", "2e", 0.8154, 0.25, 0.4334]], "relaxed_in": "r²SCAN+rVV10", "starting_structure": "a calculated one from the Alexandria database"}, "values": {"sites": {"Li": {"Vzz_1e21_V_per_m2": -0.084, "asymmetry": 0.27, "isotope": "7Li", "quadrupole_coupling_size_MHz": 0.081, "highest_NQR_line_MHz": 0.041}, "Ca": {"Vzz_1e21_V_per_m2": 0.16, "asymmetry": 0.3, "isotope": "43Ca", "quadrupole_coupling_size_MHz": 0.158, "highest_NQR_line_MHz": 0.034}, "Br": {"Vzz_1e21_V_per_m2": 3.72, "asymmetry": 0.85, "isotope": "79Br", "quadrupole_coupling_size_MHz": 27.7, "highest_NQR_line_MHz": 15.4}, "Cl1": {"Vzz_1e21_V_per_m2": -2.53, "asymmetry": 0.21, "Vzz_axis": "at 66° to its shortest bond (to Ca)", "isotope": "35Cl", "quadrupole_coupling_size_MHz": 5.0, "highest_NQR_line_MHz": 2.52}, "Cl2": {"Vzz_1e21_V_per_m2": -2.68, "asymmetry": 0.34, "Vzz_axis": "at 89° to its shortest bond (to Li)", "isotope": "35Cl", "quadrupole_coupling_size_MHz": 5.29, "highest_NQR_line_MHz": 2.7}}}, "ground_state": {"method": "r²SCAN+rVV10", "program": "dft", "energy_above_hull_meV_per_atom": 47, "magnetic_order": "none"}, "notes_on_the_results": {"notes": ["By Löwdin's projections, Cl1's p orbital along the axis of Vzz holds 1.88 electrons, and the two across it 1.83 each on average; Cl2's p orbital along the axis of Vzz holds 1.93 electrons, and the two across it 1.90 each on average. These counts move charge from anions to cations, so they compare only between sites with like neighbours, and to about 0.03 electron. In our tests an imbalance of under 0.2 electron followed the gradient poorly.", "Where the asymmetry is near 1, Vzz's sign and axis say little."]}, "run_times": {"this_property": ["r²SCAN+rVV10 single point with electric field gradients (10 atoms, 150 k-points): 9 s on 16 vCPUs (Intel Xeon).", "r²SCAN+rVV10 single point (10 atoms, 150 k-points): 12 s on 16 vCPUs (Intel Xeon).", "Together these used 5.6 vCPU-minutes."]}}